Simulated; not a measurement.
{"formula": "Y2Ag2USe6", "space_group": "P-1", "property": "magnetic ground state among collinear orders", "method": {"name": "r²SCAN+rVV10", "program": "dft", "known_error": "On compounds of Ce, Yb and the actinides in our tests, it told rightly whether a magnet has a net moment or is an antiferromagnet in 29 of 41, and gave moments to 30 of 43 that have no magnetic order. Its competing phases and elements may have used any of our builds. Put on one zero, their energies agreed within 0.13 meV per atom in nine of ten, but about one magnetic run in fifty ended in another state."}, "notes": ["The moments are spins alone, and a site's is that within a sphere whose radius is about 0.4 of its atom's shortest bond.", "A label such as Se1 counts that element's sites, in the structure's order.", "The values with spin–orbit coupling rest on a further run, with no atom moved and the spins started along c. All the others leave it out. A small change in an actinide's spin doesn't show that the coupling matters little.", "A partly filled 5f shell has several states in r²SCAN, and a calculation can end in one that is up to 0.1 eV per atom above the lowest, with another gap and another ranking of the magnetic orders. An order of the 5f electrons can distort a crystal far more here than it really does: in our tests it strained a cubic one by 3.5%.", "The moments on uranium are the spins alone, without the orbital moment, which opposes the spin and is usually as large or larger. The real moments on uranium, and their order, may be quite different, or they may vanish.", "r²SCAN puts the filled 5f levels of uranium too high and the empty ones too low, so the real gap may be much wider than r²SCAN's."], "caution": "Some of these results are doubtful; see the notes after them.", "values": {"magnetic_order": "ferromagnetic", "kind_of_order_is_decided_in_this_method": false, "net_moment_μB_per_formula_unit": 2.0, "magnetisation_T": 0.079, "site_moments_μB": {"U": 2.01, "Se1": -0.03}, "with_spin_orbit": {"sizes_of_spin_moments_μB": {"U": 1.89}, "net_spin_moment_μB_per_formula_unit": 1.9}, "without_it_on_the_same_k_points": {"sizes_of_spin_moments_μB": {"U": 2.01}, "net_spin_moment_μB_per_formula_unit": 2.0}, "list_of_orders_from_another_structure_or_filling": [{"order": "spins opposed in none of the U–U pairs at 6.66 Å, all at 7.15 Å and half at 7.25 Å", "energy_meV_per_magnetic_atom": -34}, {"order": "spins opposed in all of the U–U pairs at 6.66 Å, all at 7.15 Å and half at 7.25 Å", "energy_meV_per_magnetic_atom": -33}, {"order": "spins opposed in all of the U–U pairs at 6.66 Å, none at 7.15 Å and all at 7.25 Å", "energy_meV_per_magnetic_atom": -0.1}, {"order": "spins opposed in all of the U–U pairs at 6.66 Å, none at 7.15 Å and none at 7.25 Å", "energy_meV_per_magnetic_atom": 0.0}, {"order": "parallel spins", "energy_meV_per_magnetic_atom": 0}]}, "structure": {"cell": {"a": 6.667, "b": 7.164, "c": 7.23, "alpha": 60.32, "beta": 83.2, "gamma": 77.97}, "sites": [["Ag", "2i", 0.4885, 0.8972, 0.2369], ["Y", "2i", 0.0003, 0.3325, 0.3353], ["U", "1a", 0, 0, 0], ["Se", "2i", 0.236, 0.2905, 0.995], ["Se", "2i", 0.2371, 0.6224, 0.3301], ["Se", "2i", 0.2368, 0.9567, 0.6591]], "relaxed_in": "r²SCAN+rVV10", "starting_structure": "a calculated one from the Alexandria database"}, "ground_state": {"method": "r²SCAN+rVV10", "program": "dft", "energy_above_hull_meV_per_atom": 36}, "notes_on_the_results": {"notes": ["By their coarse meshes of k-points, the list's energies can be several meV off.", "The crystal's relaxation began in space group C2/m with 11 atoms in the primitive cell, and didn't keep that symmetry.", "The magnetic order is undecided, since the lowest states are too close to rank with confidence. One of them has opposed spins and no net moment, and the values are for another.", "This is the lowest state found from seven collinear starts. The list's distances and energies, per U, are from rougher runs with fewer k-points, on the structure to which parallel spins first relaxed. With the two compared states relaxed and with the full k-points, the best other state (spins opposed in all of the pairs at 6.66 Å, all at 7.15 Å and half at 7.25 Å) lies 0.1 meV per U higher. The gap depends on the order: in r²SCAN+rVV10 and on the same k-points, another state, with opposed spins and no net moment, has a gap that is 0.10 eV wider. The list leaves out further states, from +0.7 up.", "Parallel spins gain 39 meV per U by a distortion that changes the crystal's symmetry, to which an opposed order led, and the comparison allows for that. Much of that gain may come from another filling of the f orbitals, and not from the atoms' moves.", "The list is from before parallel spins gained 39 meV per U, so its differences hold much of that gain, and aren't couplings of the spins."]}}